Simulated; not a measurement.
{"formula": "BaZn2As2", "space_group": "Pnma", "property": "relaxed structure and ground state", "method": {"name": "optB88-vdW", "program": "VASP 6.6.1", "in_general": "The crystal is relaxed with density functional theory in VASP, a plane-wave PAW code, using optB88-vdW, a nonlocal van der Waals functional, with spin. DFT starts from a learned potential's guess (PET-MAD or PET-OMat) where that lies near the starting structure, and from the starting structure too where the guess goes far. A few collinear magnetic orders are tried wherever a moment survives, and the relaxation keeps the starting symmetry unless such an order lowers it. All this is at 0 K, for perfectly ordered crystals, without zero-point energy, spin–orbit coupling or a Hubbard U. VASP gives the energies, forces and stresses, and our own optimiser moves the atoms and the cell, with the stress corrected for the finite cutoff."}, "structure": {"cell": {"a": 10.063, "b": 4.276, "c": 10.946}, "sites": [["Ba", "4c", 0.2477, 0.25, 0.3264], ["Zn", "4c", 0.0503, 0.25, 0.6185], ["Zn", "4c", 0.0995, 0.25, 0.0508], ["As", "4c", 0.3505, 0.25, 0.0388], ["As", "4c", 0.4785, 0.25, 0.66]], "relaxed_in": "optB88-vdW", "starting_structure": "a measured one from the Crystallography Open Database", "before_relaxation": {"space_group": "Pnma", "cell": {"a": 10.01, "b": 4.246, "c": 10.91}, "sites": [["Ba", "4c", 0.2465, 0.25, 0.3248], ["Zn", "4c", 0.0498, 0.25, 0.6154], ["Zn", "4c", 0.0964, 0.25, 0.05], ["As", "4c", 0.348, 0.25, 0.0386], ["As", "4c", 0.4792, 0.25, 0.6618]]}}, "values": {"volume_Å3_per_atom": 23.55, "density_g_per_cm3": 5.89, "formation_energy_eV_per_atom": -0.747, "band_gap_eV": 0.35, "least_direct_gap_eV": 0.35, "magnetic_order": "none"}, "measured": ["Measured at an unlisted temperature: a = 10.010 Å, b = 4.246 Å and c = 10.910 Å (Zeitschrift für Naturforschung B 33, 151, 1978; COD 7221354). The relaxed volume is 1.6% larger. In the measured cell, the relaxed fractional coordinates put every atom within 0.04 Å of its measured place."], "notes_on_the_results": {"notes": ["Relaxed BaZn₂As₂: space group Pnma, 20 atoms in the primitive cell, 23.55 Å³ per atom, 5.89 g/cm³", "Neighbours: Ba has 7 As (3 at 3.31, 2 at 3.49 and 2 at 3.61 Å) and 3 Zn (1 at 3.37 and 2 at 3.60 Å) [2 more As at 4.26 to 4.33 Å]. Zn1 has 4 As (2 at 2.52, 1 at 2.53 and 1 at 2.65 Å) [ZnAs₄, with angles of 94, 114 and 116°]. Zn2 has 4 As (1 at 2.53, 2 at 2.57 and 1 at 2.61 Å) and 2 Zn at 3.13 Å [ZnAs₄ tetrahedron, angles 106 to 115°]. As1 has 4 Zn (2 at 2.52, 1 at 2.53 and 1 at 2.65 Å) and 3 Ba at 3.31 Å. As2 has 4 Zn (1 at 2.53, 2 at 2.57 and 1 at 2.61 Å) and 4 Ba (2 at 3.49 and 2 at 3.61 Å).", "Formation energy: −0.747 eV per atom, from bcc Ba (space group Im-3m), hcp Zn (space group P6_3/mmc) and grey As (space group R-3m).", "Magnetism: no moments survive from a start with parallel spins.", "Band gap (optB88-vdW): 0.35 eV, direct, at Γ."]}, "run_times": {"this_calculation": ["VASP, optB88-vdW single point, 3 runs (20 atoms): from 2.9 min (12 k-points, spin-polarised, light settings) to 3.6 min (48 k-points) on 32 vCPUs (AMD EPYC), summing to 10 min.", "The learned potential PET-OMat, finite-difference Hessian to precondition DFT's relaxation (20 atoms): 8 s on 4 vCPUs (Intel Xeon).", "VASP, optB88-vdW relaxation (20 atoms, 24 k-points, 3 steps): 5.6 min on 32 vCPUs (AMD EPYC).", "VASP, optB88-vdW single point with band energies (20 atoms, 40 k-points, bands at 88 k-points): 10 min on 32 vCPUs (AMD EPYC).", "Together these used 14 vCPU-hours."]}}